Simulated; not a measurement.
{"fragment": "chd", "formula": "C6H8", "covered_by": "chd*, 3 in the cell, or 1.9 a nm²", "abbreviations": {"chd": "1,3-cyclohexadiene, C6H8"}, "face": "Ru(0001)", "about": "Part of a network of reactions for the thermal atomic layer deposition of Ru on itself. The slab was cut from the crystal at rev-vdW-DF2's lattice (a = 2.711, c = 4.276 Å), and is 6.4 Å thick, with its lowest 50% of atoms held. In rev-vdW-DF2's tests of this slab with Cl, CO and an adatom, a finer k-mesh than the energies' moved an energy of adsorption by up to 0.01 eV (0.5%), a wider cell (where the site was the same) by 0.01 eV (0.6%), and more held layers by 0.07 eV (3.3%), where the percentages are of those energies' mean size.", "method": "Plane-wave PAW DFT in our DFT code. rev-vdW-DF2 made the structures and vibrations, from starts that learned potentials proposed, and r²SCAN+rVV10, optB88-vdW and RPBE are single points on those structures. optB88-vdW is close kin to rev-vdW-DF2, so their agreement shows little. RPBE has no dispersion, so it binds large fragments too weakly, to the slab and to each other. A star marks what is adsorbed. Energies are electronic, with no zero-point energy unless they say so. PET-MAD ran with D3 dispersion. The slab is Ru100, with its lowest 50 atoms held, in a cell of 1.59 nm² by 22.5 Å, with a dipole correction. Its k-mesh is 2×2 shifted for structures and 3×3 shifted for energies, which are extrapolated from a Gaussian smearing of 0.2 eV. Each energy had a search for lower electronic states. rev-vdW-DF2's also tested for a magnet, and the other methods have spin only where it found one. In a bond or a structure the slab's atoms are marked (s) and the layer's (l), and z is from the slab's highest atom under the layer alone. Atoms count as bonded within 1.22 times the sum of their covalent radii plus 0.1 Å, and hollows of different stacking aren't told apart. Wavenumbers are with the slab held still, so by the reduced mass the stretch of a bond to one of its atoms is too low, by up to about half where that atom is much the lighter. The layer is held still too, so the stretch of a heavy atom's bond to one of its light atoms can be several times too low. The layer's copies are spectators, and whatever the equation names is added to them. Every structure has that same count, which stay whole on the slab but are arranged anew, and its energy is taken against the layer alone, as its own search arranged it, which needn't be the lowest way. What is added can squeeze the spectators into the rest of a small cell, which can cost more than on a wide face at this coverage. Only a metal atom that is added, bare or in a complex, may bond to spectators, and not if one of its ligands is their like. Any other bond to one counts as another species, and so as another step. Whether such a layer would form, or last at a process's temperature, isn't tested here.", "the_layer_alone_in_rev-vdW-DF2": {"copies_by_their_bonds": {"C to 1 Ru (×3); C to 2 Ru; H to 1 Ru": 3}}, "known_errors": ["Against 9 binding energies of H, O and small molecules on Ru, Rh and Ir, derived from measurements, the mean absolute error was 0.33 eV (29% of the mean size) in rev-vdW-DF2, 0.49 (43%) in r²SCAN+rVV10, 0.33 (29%) in optB88-vdW and 0.29 (25%) in RPBE. In rev-vdW-DF2, all of them were too strong. RPBE's error is mostly that of NH₃ and two alkanes, which it binds too weakly or not at all. In rev-vdW-DF2, 7 differences between them of over 0.2 eV (0.61 on average) were 25% off, and 100% had the right sign. So rev-vdW-DF2 missed our pass mark (0.2 eV and 25%, with differences under 50% off and 85% right in sign). Trends between faces are barely tested. No measured case had a halogen, a precursor or a large ligand, or was on Mo or a compound.", "That check is of clean faces. Among spectators only two values were checked, water's binding among O on Ru and CO's barrier to burning among O on Rh (with 0.44 of a layer, against the measured 0.5), and the mean absolute error was 0.18 eV (20% of the mean size) in rev-vdW-DF2, 0.33 (37%) in r²SCAN+rVV10, 0.18 (21%) in optB88-vdW and 0.27 (30%) in RPBE. These are too few for a pass.", "A lower arrangement may exist. A fragment that is no step's reactant has seldom had such a start.", "Of 161 random states and tops on covered faces, a search twice as long from another seed found one lower by over 0.1 eV for 29 (18%), by 1.12 eV at most, and only a higher one for 25. It found one for 1 of the 2 that had none.", "In 14 random cases with no spin in the narrower cells, VASP's r²SCAN+rVV10 gave the saddles' heights over their two ends within 0.008 eV of this program's on average (1.0% of their mean size), and 0.04 eV at worst."], "search": "The learned potential PET-MAD relaxed 73 starts, and then 32 changes to the lowest. Some were set aside, as it broke up (3 starts). Another learned potential relaxed the lowest again. DFT relaxed 4 of the proposed structures.", "reaction": "chd(g) → chd*", "its_energy_eV": {"covered": {"rev-vdW-DF2": -1.99, "r²SCAN+rVV10": -2.3, "optB88-vdW": -1.89, "RPBE": 0.11, "range": "2.41 eV, 153% of their mean size (0.41 eV without RPBE)", "signs": "differ, but only by RPBE's"}, "clean": {"rev-vdW-DF2": -2.48, "r²SCAN+rVV10": -2.89, "optB88-vdW": -2.29, "RPBE": -0.72}}, "rise_from_the_clean_face_eV": {"rev-vdW-DF2": 0.49, "r²SCAN+rVV10": 0.59, "optB88-vdW": 0.4, "RPBE": 0.83, "range": "0.43 eV, 74% of their mean size (0.19 eV without RPBE)", "signs": "agree"}, "in_rev-vdW-DF2": {"bonded": "C to 2 Ru; C to 1 Ru (×3); H to 1 Ru", "bonded_on_the_clean_face": "C to 1 Ru (×3); C to 2 Ru; H to 1 Ru", "bonds_to_the_slab_Å": {"C1–Ru(s)": [2.38, 2.45], "C3–Ru(s)": [2.19], "C5–Ru(s)": [2.23], "H8–Ru(s)": [1.92], "C13–Ru(s)": [2.17]}, "own_bonds_Å": {"C1–C3": 1.46, "C3–C5": 1.43, "C5–C7": 1.52, "C7–H8": 1.15, "C7–C10": 1.53, "C1–C13": 1.45, "C10–C13": 1.51}, "bader_charge_e": -0.44, "bader_charges_e": {"C1": -0.17, "C3": -0.11, "C5": -0.12, "C7": 0.02, "C10": 0.06, "C13": -0.11}, "work_function_eV": {"the_layer_alone": 3.68, "with_it": 3.49}, "wavenumbers_cm-1": "94 104 114 209 251 286 379 407 503 520 546 704 741 761 812 830 850 881 918 974 978 1048 1083 1099 1135 1186 1233 1277 1309 1346 1358 1385 1411 1492 2394 2853 2857 2908 2933 2992 3010 3029", "to_the_nearest_spectators_Å": ["H6–H(l) 2.23", "H6–H(l) 2.26", "H2–H(l) 2.30"], "structure_Å": "C1 0.00 0.00 1.89; H2 1.05 0.34 2.04; C3 -1.05 0.99 2.04; H4 -0.77 2.00 2.38; C5 -2.42 0.57 2.10; H6 -3.12 1.32 2.48; C7 -2.75 -0.86 2.50; H8 -3.36 -1.46 1.75; H9 -3.49 -0.83 3.33; C10 -1.54 -1.69 2.92; H11 -1.32 -1.47 3.99; H12 -1.79 -2.77 2.86; C13 -0.29 -1.40 2.12; H14 0.58 -2.01 2.42; Ru(s) -0.38 -1.35 -0.04; Ru(s) 0.94 0.98 -0.15; Ru(s) -1.83 0.99 -0.01; Ru(s) -3.13 -1.37 -0.16; H(l) -5.22 0.60 2.19; H(l) -2.96 3.52 1.97; H(l) 2.30 2.22 2.46"}, "notes": ["Some of the clean face's values are from a cell of another width."], "run_times": ["a search for a fragment's layers with the learned potential PET-MAD (226 atoms): 4,389 s on 16 vCPUs (AMD EPYC).", "anneals by molecular dynamics, and relaxations with a learned potential, and not DFT (142 atoms): 111 s on one shared H100.", "relaxations with a learned potential, and not DFT, 2 runs (142 to 156 atoms): 1 to 2 s each on one shared H100.", "rev-vdW-DF2 relaxation of a slab in our DFT code, 8 runs (142 to 156 atoms): 220 to 1,562 s each on 16 vCPUs (AMD EPYC, Intel Xeon).", "rev-vdW-DF2 single point on a slab in our DFT code, with a search for lower electronic states, 5 runs (142 to 156 atoms): 122 to 1,757 s each on 16 vCPUs (AMD EPYC, Intel Xeon).", "a search for a fragment's poses with the learned potential PET-MAD (114 atoms): 1,292 s on 16 vCPUs (Intel Xeon).", "a search for a fragment's poses among spectators with the learned potential PET-MAD (156 atoms): 527 s on 16 vCPUs (Intel Xeon).", "r²SCAN+rVV10 single point on a slab in our DFT code, with a search for lower electronic states, 2 runs (142 to 156 atoms): 384 to 613 s each on 16 vCPUs (AMD EPYC, Intel Xeon).", "optB88-vdW single point on a slab in our DFT code, with a search for lower electronic states, 2 runs (142 to 156 atoms): 143 to 189 s each on 16 vCPUs (Intel Xeon).", "RPBE single point on a slab in our DFT code, with a search for lower electronic states, 2 runs (142 to 156 atoms): 127 to 170 s each on 16 vCPUs (Intel Xeon).", "rev-vdW-DF2 force constants of an adsorbate by finite differences in our DFT code, 3 runs (156 atoms): 1,058 to 1,408 s each on 16 vCPUs (AMD EPYC, Intel Xeon)."]}